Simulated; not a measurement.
{"formula": "NaAlO2", "space_group": "Pna2_1", "property": "piezoelectric response", "method": {"name": "r²SCAN, from the Berry phases and stresses of strained cells, the Born charges and the vibrations at Γ, at 0 K", "program": "dft", "known_error": "In our tests of r²SCAN on three crystals like wurtzite, d₃₃ was 2 to 20% from the measured one, and a soft crystal's coefficients, or those whose electrons' and atoms' parts largely cancel, can be much further off."}, "notes": ["The coefficients are the independent ones of one domain, in Voigt's notation, with x along a and y in the plane of a and b. e is for a held strain, and d for a free crystal. Both change sign in the inverted crystal.", "The remaining notes are on the crystal's structure and ground state.", "The gap in r²SCAN is typically 20 to 30% too narrow, by our tests."], "values": {"largest_longitudinal_e_C_per_m2": 0.85, "largest_longitudinal_d_pC_per_N": 9.4, "largest_shear_d_pC_per_N": 14.3, "size_of_hydrostatic_d_pC_per_N": 1.8, "largest_longitudinal_g_mV_m_per_N": 142, "largest_thickness_coupling_k2_percent": 8.4, "largest_shear_thickness_coupling_k2_percent": 14.5, "largest_clamped_film_e31f_C_per_m2": 0.92, "largest_harvesting_figure_GPa": 14.1, "e_C_per_m2": {"e15": -0.31, "e24": -0.34, "e31": -0.33, "e32": -0.52, "e33": 0.85}, "d_pC_per_N": {"d15": -9.1, "d24": -5.2, "d31": 0.1, "d32": -7.7, "d33": 9.4}, "elastic_constants_GPa": {"C11": 143, "C12": 84.8, "C13": 32.8, "C22": 151, "C23": 67.2, "C33": 145, "C44": 64.8, "C55": 33.7, "C66": 64.6}}, "structure": {"cell": {"a": 5.388, "b": 7.007, "c": 5.202}, "sites": [["Na", "4a", 0.0674, 0.1227, 0], ["Al", "4a", 0.0621, 0.6259, 0.0174], ["O", "4a", 0.0333, 0.5785, 0.3487], ["O", "4a", 0.1229, 0.1728, 0.4454]], "relaxed_in": "r²SCAN", "starting_structure": "a calculated one from the Materials Project"}, "ground_state": {"method": "r²SCAN", "program": "dft", "energy_above_hull_meV_per_atom": 0, "magnetic_order": "none"}, "notes_on_the_results": {"notes": ["The longitudinal e is largest in size along c, at +0.85 C/m². Of that, −0.19 comes from the electrons with the atoms held, and +1.04 from the atoms' shifts.", "A plate's most nearly longitudinal thickness vibration has a coupling k² of up to 8.4%, with the plate's normal along c. Along it, the static permittivity with the cell held is 6.2, and the stiffness against stretching is 145 GPa. A shear thickness vibration's k² is up to 14.5%, with the normal along (x, y, z) = (0.00, 0.55, 0.83). Its motion is along (x, y, z) = (0.00, 0.79, −0.61), with an e of 0.61 C/m² in size and a stiffness at zero field of 43.3 GPa. The static permittivity along that normal is 5.7.", "In a film that its substrate holds in the plane, the transverse coefficient e₃₁,f, which is the charge on its faces for a stretch in the plane, is up to 0.92 C/m² in size, with the film's normal along c. With that normal, e₃₁,f is −0.92 C/m² for a stretch along (x, y, z) = (0.00, 1.00, 0.00), against −0.52 for one across that. Of the −0.92, +0.22 comes from the electrons with the atoms held, and −1.14 from the atoms' shifts. The harvesting figure e₃₁,f²/ε is up to 14.1 GPa, with the normal along c, where the film's relative permittivity is 6.7.", "In size, the largest longitudinal d is 9.4 pC/N, along c. The largest voltage coefficient g of a plate with electrodes on its faces, which is d over the free crystal's permittivity, both along its normal, is 142 mV m/N, along c. The largest shear coefficient of any cut is 14.3 pC/N in size, with the field along (x, y, z) = (0.00, 0.54, 0.84), and the shear in a plane that contains the field. The hydrostatic coefficient, which is the polarisation that an equal pressure on all sides gives, is 1.8 pC/N in size. For a field along the polar axis, in whichever sense gives the larger result, the least of the three principal strain coefficients is −7.7 pC/N."]}, "run_times": {"this_property": ["r²SCAN DFPT Γ-point phonons, permittivity and Born charges with their ground state (16 atoms, 54 k-points, further k-points of its own for the field's response): 27 s on 16 vCPUs (AMD EPYC).", "r²SCAN single point with Berry-phase polarisation, 7 runs (16 atoms, 100 k-points): 9 to 16 s each on 4 vCPUs (AMD EPYC), summing to 81 s.", "Together these used 13 vCPU-minutes."]}}